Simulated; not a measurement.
{"formula": "ScMgZr", "space_group": "P4/nmm", "property": "orbital make-up of the electronic states", "method": {"name": "r²SCAN, with Löwdin's projections of the states", "program": "our DFT code", "known_error": "In our tests on 61 crystals, our DFT code and VASP agreed within 0.05 eV on a centre and 1 point on a share nine times in ten, but another choice of orbitals often changes a share by 10 to 60% of itself, and typically moves a centre by 0.1 eV, or by 0.3 for an early metal's d and 0.7 for a metal's p."}, "notes": ["Our DFT code projects the states on free atoms' orbitals, made orthogonal by Löwdin's method, and our own script averages over energy, so counts and shares are approximate.", "A shell's centre is the mean energy of the middle 80% of its filled states, over all its element's atoms, and its marks are the means around their 10% and 90% points. Its count includes its share of the bonds, so a formally empty shell has one too.", "Energies are from the Fermi level, and states are counted down to −17 eV. A shell may have gaps between its marks, so its centre is a mean and needn't be a level. Weight in a distant band can pull a mark far out, and the centre too.", "Densities of states are of both spins, and are converged to about 5%, except beside narrow peaks and in dips. Those at the Fermi level are averaged over about 0.1 eV, so beside a steep edge they take in its tail.", "The rest of the states lies in shells that aren't named, such as most elements' outer s, or in no orbital, as between the atoms. Most metals' empty p shells aren't projected on, so their neighbours' counts and shares take in part of that weight.", "The d shell of Sc is wide enough to take in part of the neighbours' states, so its weight in the filled states and at the Fermi level can be too high."], "caution": "The crystal's structure or ground state is in some doubt; see the notes after the results.", "values": {"filled_shells": {"Sc 3d": {"electrons_per_atom": 1.9, "centre_eV": -0.95, "lower_mark_eV": -2.3, "upper_mark_eV": -0.2}, "Zr 4d": {"electrons_per_atom": 3.2, "centre_eV": -1.25, "lower_mark_eV": -2.4, "upper_mark_eV": -0.3}}, "states_at_the_fermi_level_per_eV_per_atom": 0.7, "mean_states_per_eV_per_atom_in_ranges_from_the_fermi_level": {"−1.5 to 0 eV": 1.01, "−0.3 to 0 eV": 1.01, "0 to 0.3 eV": 0.73, "0 to 1.5 eV": 1.05}, "shares_at_the_fermi_level_percent": {"Zr 4d": 42, "Sc 3d": 34, "the rest": 24}, "states_at_the_fermi_level_per_eV_per_atom_of_its_element": {"Sc 3d": 0.71, "Zr 4d": 0.89}}, "structure": {"origin_choice": 2, "cell": {"a": 3.236, "c": 13.414}, "sites": [["Sc", "2c", 0.25, 0.25, 0.2489], ["Mg", "2c", 0.25, 0.25, 0.579], ["Zr", "2c", 0.25, 0.25, 0.9144]], "relaxed_in": "r²SCAN", "starting_structure": "a calculated one from the Alexandria database"}, "ground_state": {"method": "r²SCAN", "program": "our DFT code", "energy_above_hull_meV_per_atom": 19, "magnetic_order": "none"}, "notes_on_the_results": {"notes": ["Within 1.5 eV of the Fermi level the density of states, per eV and atom and averaged over about 0.1 eV, is highest (1.71) at the upper end of that range. Within 1.5 eV of the Fermi level it is lowest (0.59) at −1.05 eV.", "The remaining notes are on the crystal's structure and ground state.", "Another structure of this formula, one from Alexandria in space group I4mm, lies 10 meV per atom below the crystal."]}, "run_times": {"this_property": ["Our DFT code, r²SCAN single point with density of states (6 atoms, 363 k-points, 2,000-point k-mesh for the density of states): 25 s on 4 vCPUs (Intel Xeon)."]}}